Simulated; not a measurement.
{"formula": "Li4MnTiO6", "space_group": "C2", "property": "electric field gradients and quadrupole couplings", "method": {"name": "r²SCAN+U (U = 1.7 eV on Mn and 1.4 eV on Ti)", "program": "dft", "known_error": "In our tests on 74 crystals, none a known magnet or with a U, 83 quadrupole couplings lay typically 10% from the measured ones, but small ones can be far off, and in four salts with nearly degenerate d orbitals Fe's Mössbauer splittings were mostly 1.6 to 3 times too large."}, "notes": ["The gradients are for atoms at rest. Vzz is the tensor's principal value of largest size. A coupling is the size of eQVzz/h, for the isotope's tabulated quadrupole moment Q (Stone, IAEA, INDC(NDS)-0833, 2021). A site's number counts its element's sites in the structure's order.", "The gradients are those of the magnetic state, whose order, uneven filling of the orbitals or slight distortion can give a site a gradient or an asymmetry that the structure's symmetry forbids. Where it makes a site's atoms differ, the largest is given. An NQR line leaves out the hyperfine field of that order, which would split it.", "The remaining notes are on the crystal's structure and ground state.", "In our tests on oxides, the gap in r²SCAN with a U missed measured ones by 0.5 eV on average, and was about as often too wide as too narrow.", "r²SCAN+U can choose the wrong magnetic order, or give one to a crystal that really has none."], "caution": "Some of these results are doubtful; see the notes after them.", "structure": {"cell": {"a": 4.992, "b": 8.638, "c": 5.04, "beta": 109.43}, "sites": [["Li", "2a", 0, 0, 0], ["Li", "2a", 0, 0.321, 0], ["Li", "2a", 0, 0.6464, 0], ["Li", "2b", 0, 0.1584, 0.5], ["Mn", "2b", 0, 0.4907, 0.5], ["Ti", "2b", 0, 0.825, 0.5], ["O", "4c", 0.2193, 0.6544, 0.7297], ["O", "4c", 0.2405, 0.4815, 0.2749], ["O", "4c", 0.2483, 0.3387, 0.7261]], "relaxed_in": "r²SCAN+U (U = 1.7 eV on Mn and 1.4 eV on Ti)", "starting_structure": "a calculated one from the Open Quantum Materials Database"}, "values": {"sites": {"Li1": {"Vzz_1e21_V_per_m2": 0.122, "asymmetry": 0.28, "isotope": "7Li", "quadrupole_coupling_size_MHz": 0.118, "highest_NQR_line_MHz": 0.06}, "Li2": {"Vzz_1e21_V_per_m2": -0.018, "asymmetry": 0.73, "isotope": "7Li", "quadrupole_coupling_size_MHz": 0.017, "highest_NQR_line_MHz": 0.009}, "Li3": {"Vzz_1e21_V_per_m2": -0.11, "asymmetry": 0.02, "isotope": "7Li", "quadrupole_coupling_size_MHz": 0.106, "highest_NQR_line_MHz": 0.053}, "Li4": {"Vzz_1e21_V_per_m2": 0.015, "asymmetry": 0.73, "isotope": "7Li", "quadrupole_coupling_size_MHz": 0.014, "highest_NQR_line_MHz": 0.008}, "Mn": {"Vzz_1e21_V_per_m2": -0.24, "asymmetry": 0.9, "Vzz_axis": "at 79° to its shortest bond (to O)", "isotope": "55Mn", "quadrupole_coupling_size_MHz": 1.95, "highest_NQR_line_MHz": 0.524}, "Ti": {"Vzz_1e21_V_per_m2": 1.43, "asymmetry": 0.04, "isotope": "49Ti", "quadrupole_coupling_size_MHz": 8.55, "highest_NQR_line_MHz": 1.83}, "O1": {"Vzz_1e21_V_per_m2": 5.67, "asymmetry": 0.32, "isotope": "17O", "quadrupole_coupling_size_MHz": 3.51, "highest_NQR_line_MHz": 1.03}, "O2": {"Vzz_1e21_V_per_m2": 5.8, "asymmetry": 0.29, "isotope": "17O", "quadrupole_coupling_size_MHz": 3.59, "highest_NQR_line_MHz": 1.06}, "O3": {"Vzz_1e21_V_per_m2": 5.98, "asymmetry": 0.27, "isotope": "17O", "quadrupole_coupling_size_MHz": 3.7, "highest_NQR_line_MHz": 1.1}}}, "ground_state": {"method": "r²SCAN+U", "program": "dft", "energy_above_hull_meV_per_atom": 6, "magnetic_order": "ferromagnetic", "kind_of_order_is_decided_in_this_method": false}, "notes_on_the_results": {"notes": ["By Löwdin's projections, Mn's d orbitals hold 5.01 electrons, and dxy + dx²−y² − (dxz + dyz)/2 − dz² is 0.00, with z along the axis of Vzz. These counts move charge from anions to cations, so they compare only between sites with like neighbours, and to about 0.03 electron. A positive imbalance makes Vzz more positive, but uneven p orbitals, which aren't counted, often outweigh it.", "Where the asymmetry is near 1, Vzz's sign and axis say little.", "The remaining notes are on the crystal's structure and ground state.", "The magnetic order is undecided, since the lowest states are too close to rank with confidence.", "The gap depends on the order: in r²SCAN+U and on the same k-points, another state, with opposed spins and no net moment, has a gap that is 0.23 eV wider."]}, "run_times": {"this_property": ["r²SCAN+U single point with electric field gradients (12 atoms, 8×8×8 k-mesh, spin-polarised): 34 s on 16 vCPUs (Intel Xeon).", "r²SCAN+U single point (12 atoms, 8×8×8 k-mesh, spin-polarised): 34 s on 16 vCPUs (Intel Xeon).", "Together these used 18 vCPU-minutes."]}}